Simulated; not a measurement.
{"formula": "Ru2TaGe", "space_group": "I4/mmm", "property": "relaxed structure and formation energy", "method": {"name": "r²SCAN", "program": "dft", "known_error": "On alloys and other crystals with few anions or none in our tests, it missed measured formation enthalpies by 0.05 eV per atom and volumes by 1.5% on average. Its competing phases and elements may have used one too. Put on one zero, their energies agreed within 0.13 meV per atom in nine of ten, but about one magnetic run in fifty ended in another state."}, "notes": ["A learned potential took the relaxation's first steps, and DFT finished it. No distortion of lower symmetry was looked for, except any that an order of spins or orbitals brings, so the crystal may be unstable against one.", "The values with spin–orbit coupling rest on a further run, with no atom moved and the spins started along c. All the others leave it out.", "The hull is built from a list of measured and predicted phases of these elements, in the same method. Most of those were relaxed by a learned potential and then loosely by DFT, which in a few left the potential's cell as it was.", "In our tests the cohesive energies of 22 transition metals missed by 0.4 eV per atom on average, and a compound carries its elements' errors in proportion.", "The states at the Fermi level are averaged over about 0.1 eV.", "The formation energy is relative to hcp Ru, bcc Ta and diamond Ge.", "The magnetic orders were compared without spin–orbit coupling, which is strong on Ru, and can change which is lowest.", "r²SCAN can give a metal moments that are too large, or that the real one lacks, and can choose the wrong order."], "caution": "Some of these results are doubtful; see the notes after them.", "values": {"formation_energy_eV_per_atom": -0.356, "energy_above_hull_meV_per_atom": 77, "cohesive_energy_eV_per_atom": 6.46, "band_gap_eV": 0.0, "states_at_fermi_level_per_eV_per_atom": 0.42, "unenhanced_sommerfeld_coefficient_mJ_per_K2_per_mol_of_atoms": 1.0, "density_g_per_cm3": 12.85, "volume_Å3_per_atom": 14.73, "magnetic_order": "ferromagnetic", "kind_of_order_is_decided_in_this_method": false, "net_moment_μB_per_formula_unit": 0.92, "formation_energy_with_spin_orbit_eV_per_atom": -0.358, "band_gap_with_spin_orbit_eV": 0.0, "states_at_fermi_level_with_spin_orbit_per_eV_per_atom": 0.44, "dimensions_of_bonding": 3, "is_polar": false, "nearest_neighbours_Å": {"Ru–Ge": 2.68, "Ru–Ta": 2.68}, "neighbours": {"Ru": "4 Ta at 2.68 Å, 4 Ge at 2.68 Å and 6 Ru (2 at 2.98 and 4 at 3.14 Å)", "Ta": "8 Ru at 2.68 Å and 6 Ge (2 at 2.98 and 4 at 3.14 Å)", "Ge": "8 Ru at 2.68 Å and 6 Ta (2 at 2.98 and 4 at 3.14 Å)"}, "lowest_mixture_of_other_formulas": [{"formula": "Ta2Ru3Ge2", "space_group": "R3m", "share_of_atoms": 0.547, "formation_energy_eV_per_atom": -0.469, "structure_is_from": "OQMD"}, {"formula": "Ta2Ru5Ge", "space_group": "Pbam", "share_of_atoms": 0.375, "formation_energy_eV_per_atom": -0.403, "structure_is_from": "Alexandria"}, {"formula": "Ru2Ge3", "space_group": "Pbcn", "share_of_atoms": 0.078, "formation_energy_eV_per_atom": -0.326, "structure_is_from": "the Materials Project"}], "energy_above_that_mixture_meV_per_atom": 77}, "structure": {"cell": {"a": 4.445, "c": 5.963}, "sites": [["Ru", "4d", 0, 0.5, 0.25], ["Ta", "2a", 0, 0, 0], ["Ge", "2b", 0, 0, 0.5]], "relaxed_in": "r²SCAN", "before_relaxation": {"source": "a calculated one from the Materials Project", "space_group": "Fm-3m", "cell": {"a": 6.18}, "sites": [["Ru", "8c", 0.25, 0.25, 0.25], ["Ta", "4a", 0, 0, 0], ["Ge", "4b", 0.5, 0.5, 0.5]]}}, "notes_on_the_results": {"notes": ["The crystal's relaxation began in space group Fm-3m with 4 atoms in the primitive cell, and didn't keep that symmetry.", "Another structure of this formula, one from OQMD in space group I4/mmm too, with much the same sites, lies 44 meV per atom below the crystal. That structure has a formation energy of −0.400 eV per atom and 14.7 Å³ per atom, and is listed with 4 atoms in its primitive cell. On its own mesh of k-points, that structure's gap is zero in r²SCAN.", "The magnetic order is undecided, since the lowest states are too close to rank with confidence."]}, "run_times": {"relaxation_and_ground_state": ["r²SCAN single point, 11 runs: from 3 s (4 atoms, 9×9×9 k-mesh, light settings) to 2.1 min (16 atoms, 1,024 k-points, spin-polarised) on 4 vCPUs, summing to 4.7 min.", "r²SCAN relaxation, 5 runs (spin-polarised): from 7 s (4 atoms, 9×9×9 k-mesh, 4 steps) to 44 s (16 atoms, 243 k-points, 7 steps) on 4 vCPUs, summing to 94 s.", "r²SCAN relaxation (8 atoms, 2,048 k-points, spin-polarised, 4 steps): 4 s on one H100 GPU.", "r²SCAN single point, 4 runs (spin-polarised, light settings): from 21 s to 50 s (both of those: 8 atoms, 512 k-points) on 4 vCPUs, summing to 2.1 min.", "r²SCAN single point with band energies (4 atoms, 15×15×15 k-mesh, bands at 307 k-points, spin-polarised): 30 s on 4 vCPUs (Intel Xeon 6975P-C).", "r²SCAN single point with density of states (4 atoms, 13×13×13 k-mesh, spin-polarised): 22 s on 4 vCPUs (Intel Xeon Platinum 8488C).", "r²SCAN+SOC single point with density of states (4 atoms, 13×13×13 k-mesh): 2.1 min on 4 vCPUs (Intel Xeon 6975P-C).", "Together these used 45 vCPU-minutes and 4 s of an H100."]}}